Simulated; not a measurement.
{"material": "amorphous Ta₁O₂.₁₄N₀.₂₄ on InAlAs₂", "family": "amorphous insulators on silicon, germanium and other cubic channels", "design": {"channel": "InAlAs2", "host": "Ta", "guest": "Ta", "share": 0.5, "nitrogen": 0.1}, "what": "one periodic stack of amorphous Ta₁O₂.₁₄N₀.₂₄ and InAlAs₂(001), with two interfaces", "formula": "Al24In24Ta41As40N11O98", "method": "A stack is periodic, with two abrupt interfaces on InAlAs₂(001), and has no native oxide, interlayer, hydrogen or fixed charge. Both of the channel's faces end in Al and In. The insulator has just enough extra anions to take the electrons of the faces' cut bonds. The channel is an unstrained, ordered cell of eight atoms, and not a random alloy. The insulator was melted and quenched between the faces by the learned potential PET-MAD, with every mass set to 25 u, under restraints that keep the channel whole, its back bonds free of anions, the anions apart and the film unpolarised. Then r²SCAN relaxed it for up to about eight steps at one k-point, with the channel's inner planes held, and lined up the two sides by the potentials at their atoms. The insulator's edges are medians over 6 cells of the glass alone, which PET-MAD quenched and r²SCAN relaxed. They are from PBE0 with 1/ε∞ of exact exchange, in one snapshot of PET-MAD's zero-point and 300 K vibrations. The channel's edges are HSE06's at r²SCAN's lattice, with the valence edge raised as spin–orbit coupling raises r²SCAN's. The code is our DFT code, but for the channel's lattice and spin–orbit shift and the glass's ε∞, which are VASP's.", "check_against_measurements": {"summary": "This method failed its check, against internal photoemission from one group on 12 channels and photoemission from seven groups on silicon. Between channels, a change in the insulator's conduction edge over the channel's valence edge was 0.68 eV off (root mean square), where 0.5 was allowed and predicting no change gives 0.70. A change of insulator was 0.69 eV off for electrons, against 0.64, and 0.87 for holes, against 0.92. Without silica, both were about twice as far off as predicting no change. Against internal photoemission, the conduction edges of insulators other than silica lay 0.5 eV too low on silicon, on average, and 0.5 eV too high on germanium. Barriers for holes were 0.7 eV too high on average, and Al₂O₃'s and HfO₂'s on silicon 0.9 to 2.3 eV too high. Nine of the alloy channels weren't compared, SiGe among them. The channel's gap, which the barrier for electrons subtracts, is unchecked, as are the density, the permittivity and the bonds.", "properties": {}}, "caveats": ["The potential feels no long-range field, and it sets where the ions near the interface end up, and so the interface's dipole. Melting eight pairs again in r²SCAN moved their mean barriers by up to 0.7 eV, and the standard errors leave that out.", "A stack has a gap if r²SCAN gives it over 0.3 eV at its one k-point. The others are averaged in, and the mean is unsound if they are the majority.", "By our own rule, a cell is partly crystallised if its cations' strongest Bragg peak is over half a perfect crystal's. Glassy ones have 0.15 to 0.4 of it, and some lie between.", "The hybrid's gaps of these glasses can miss those of real films by about 2 eV either way. Silica's is 9.9 eV against a measured 8.9 (Afanas'ev and Stesmans, 2000)."], "this_stack": {"electron_barrier_ev": 1.069, "hole_barrier_ev": 2.351, "r2scan_gap_at_one_k_point_ev": 1.386}, "mean_of_all_stacks": {"electron_barrier_ev": 0.76, "hole_barrier_ev": 2.661, "percent_with_a_gap": 100.0}, "partly_crystallised": false, "strongest_bragg_peak_of_the_cations": 0.27, "mean_atom_of_the_channel_faces": {"bonds_to_insulator_anions": 2.125, "bonds_to_insulator_cations": 0.25, "bonds_along_the_face": 0.0, "share_with_under_four_bonds": 0.0}, "largest_force_left_ev_angstrom": 0.051, "quench_ps": 13.8, "structure_from_learned_potential": {"lattice_angstrom": [[11.771, 0.0, 0.0], [0.0, 11.771, 0.0], [0.0, 0.0, 33.416]], "sites_fractional": [["Al", 0.9768, 0.968, 0.4509], ["In", 0.251, 0.2223, 0.4426], ["Al", 0.0127, 0.4939, 0.4409], ["In", 0.2129, 0.7242, 0.442], ["Al", 0.5356, 0.0097, 0.4415], ["In", 0.7299, 0.233, 0.4346], ["Al", 0.524, 0.5748, 0.4581], ["In", 0.7583, 0.7515, 0.4198], ["As", 0.1244, 0.3628, 0.3988], ["As", 0.3956, 0.1149, 0.3982], ["As", 0.1027, 0.8714, 0.3975], ["As", 0.3867, 0.6293, 0.4022], ["As", 0.6012, 0.3844, 0.4006], ["As", 0.8966, 0.1219, 0.4007], ["As", 0.6165, 0.8871, 0.3882], ["As", 0.896, 0.606, 0.3916], ["Al", 0.0015, 0.2475, 0.3536], ["In", 0.2474, 0.9939, 0.3548], ["Al", 0.0003, 0.7486, 0.3514], ["In", 0.256, 0.4993, 0.355], ["Al", 0.5022, 0.2532, 0.3542], ["In", 0.7624, 0.0125, 0.3506], ["Al", 0.4956, 0.7495, 0.3526], ["In", 0.7414, 0.4878, 0.3524], ["As", 0.1142, 0.125, 0.3082], ["As", 0.3858, 0.375, 0.3082], ["As", 0.1142, 0.625, 0.3082], ["As", 0.3858, 0.875, 0.3082], ["As", 0.6142, 0.125, 0.3082], ["As", 0.8858, 0.375, 0.3082], ["As", 0.6142, 0.625, 0.3082], ["As", 0.8858, 0.875, 0.3082], ["Al", 0.0, 0.0, 0.2642], ["In", 0.25, 0.25, 0.2642], ["Al", 0.0, 0.5, 0.2642], ["In", 0.25, 0.75, 0.2642], ["Al", 0.5, 0.0, 0.2642], ["In", 0.75, 0.25, 0.2642], ["Al", 0.5, 0.5, 0.2642], ["In", 0.75, 0.75, 0.2642], ["As", 0.1142, 0.375, 0.2202], ["As", 0.3858, 0.125, 0.2202], ["As", 0.1142, 0.875, 0.2202], ["As", 0.3858, 0.625, 0.2202], ["As", 0.6142, 0.375, 0.2202], ["As", 0.8858, 0.125, 0.2202], ["As", 0.6142, 0.875, 0.2202], ["As", 0.8858, 0.625, 0.2202], ["Al", 0.0, 0.25, 0.1761], ["In", 0.25, 0.0, 0.1761], ["Al", 0.0, 0.75, 0.1761], ["In", 0.25, 0.5, 0.1761], ["Al", 0.5, 0.25, 0.1761], ["In", 0.75, 0.0, 0.1761], ["Al", 0.5, 0.75, 0.1761], ["In", 0.75, 0.5, 0.1761], ["As", 0.1142, 0.125, 0.1321], ["As", 0.3858, 0.375, 0.1321], ["As", 0.1142, 0.625, 0.1321], ["As", 0.3858, 0.875, 0.1321], ["As", 0.6142, 0.125, 0.1321], ["As", 0.8858, 0.375, 0.1321], ["As", 0.6142, 0.625, 0.1321], ["As", 0.8858, 0.875, 0.1321], ["Al", 0.9991, 0.0099, 0.0881], ["In", 0.2496, 0.2507, 0.0848], ["Al", 0.0028, 0.4922, 0.0892], ["In", 0.2489, 0.753, 0.0902], ["Al", 0.4956, 0.0092, 0.0916], ["In", 0.7479, 0.2529, 0.0854], ["Al", 0.4947, 0.5032, 0.0878], ["In", 0.7565, 0.7418, 0.0901], ["As", 0.1102, 0.3771, 0.0393], ["As", 0.3975, 0.1265, 0.0421], ["As", 0.1247, 0.8913, 0.0476], ["As", 0.3843, 0.6341, 0.0442], ["As", 0.6074, 0.3796, 0.0417], ["As", 0.8886, 0.1336, 0.0393], ["As", 0.619, 0.8855, 0.0568], ["As", 0.8846, 0.6077, 0.0479], ["Al", 0.0001, 0.2534, 0.9891], ["In", 0.3126, 0.9518, 0.0042], ["Al", 0.9867, 0.7638, 0.0162], ["In", 0.2013, 0.5574, 0.0054], ["Al", 0.4937, 0.2631, 0.9944], ["In", 0.7666, 0.9712, 0.0086], ["Al", 0.5295, 0.7572, 0.0104], ["In", 0.7159, 0.5306, 0.9996], ["O", 0.2264, 0.4877, 0.5409], ["O", 0.5301, 0.5324, 0.9349], ["O", 0.2788, 0.3725, 0.6304], ["Ta", 0.0429, 0.6794, 0.6369], ["Ta", 0.14, 0.3772, 0.661], ["O", 0.7749, 0.3754, 0.8947], ["Ta", 0.5434, 0.8715, 0.9243], ["O", 0.7847, 0.8618, 0.7734], ["O", 0.2761, 0.8634, 0.4772], ["O", 0.9409, 0.2298, 0.5488], ["Ta", 0.2086, 0.0953, 0.719], ["O", 0.3294, 0.5624, 0.7073], ["Ta", 0.5671, 0.7814, 0.5031], ["N", 0.6326, 0.5439, 0.8475], ["N", 0.4515, 0.6551, 0.5016], ["O", 0.4028, 0.0006, 0.8089], ["Ta", 0.2645, 0.2388, 0.8583], ["N", 0.9699, 0.7108, 0.8052], ["O", 0.5726, 0.1894, 0.9586], ["O", 0.4593, 0.8535, 0.9762], ["O", 0.4278, 0.8106, 0.8921], ["O", 0.1673, 0.0829, 0.4711], ["O", 0.8698, 0.8267, 0.9926], ["O", 0.0552, 0.2886, 0.628], ["N", 0.6562, 0.6953, 0.9893], ["N", 0.545, 0.2214, 0.7584], ["O", 0.378, 0.1697, 0.8988], ["O", 0.3026, 0.9967, 0.5487], ["O", 0.0896, 0.0519, 0.5503], ["O", 0.1676, 0.2701, 0.5588], ["N", 0.773, 0.5606, 0.936], ["O", 0.0677, 0.1446, 0.9626], ["O", 0.6737, 0.7635, 0.6323], ["O", 0.0531, 0.8805, 0.495], ["O", 0.0126, 0.4713, 0.7877], ["O", 0.595, 0.5793, 0.5849], ["Ta", 0.3438, 0.6116, 0.542], ["O", 0.6047, 0.7412, 0.7927], ["Ta", 0.5378, 0.7168, 0.6068], ["O", 0.068, 0.6578, 0.5849], ["O", 0.0952, 0.7041, 0.9864], ["O", 0.224, 0.4176, 0.7579], ["O", 0.4631, 0.8467, 0.7548], ["O", 0.0295, 0.3462, 0.7088], ["O", 0.6544, 0.7673, 0.9047], ["O", 0.1996, 0.5911, 0.8085], ["O", 0.4014, 0.35, 0.9683], ["Ta", 0.5144, 0.1228, 0.8026], ["O", 0.3647, 0.5797, 0.8805], ["Ta", 0.386, 0.4581, 0.9257], ["O", 0.6294, 0.6836, 0.4584], ["O", 0.5465, 0.8042, 0.5589], ["O", 0.5854, 0.2955, 0.5484], ["Ta", 0.3298, 0.8783, 0.7828], ["Ta", 0.6031, 0.4534, 0.5451], ["O", 0.937, 0.6775, 0.5205], ["Ta", 0.9012, 0.4642, 0.9187], ["O", 0.1341, 0.1848, 0.757], ["O", 0.9094, 0.7486, 0.9206], ["O", 0.5518, 0.0154, 0.905], ["Ta", 0.3659, 0.2345, 0.6503], ["Ta", 0.4624, 0.983, 0.6709], ["O", 0.3847, 0.2318, 0.5832], ["Ta", 0.4167, 0.0541, 0.5843], ["O", 0.3439, 0.8836, 0.6883], ["Ta", 0.0426, 0.5876, 0.8269], ["Ta", 0.297, 0.7183, 0.8787], ["O", 0.9357, 0.3483, 0.9569], ["N", 0.1058, 0.0309, 0.6857], ["O", 0.199, 0.7133, 0.6578], ["Ta", 0.7617, 0.7503, 0.9483], ["O", 0.0044, 0.4606, 0.5433], ["Ta", 0.6093, 0.5831, 0.794], ["Ta", 0.0666, 0.7182, 0.9272], ["O", 0.3268, 0.2867, 0.4963], ["O", 0.2451, 0.1148, 0.6204], ["O", 0.7654, 0.5906, 0.775], ["O", 0.0858, 0.5255, 0.6581], ["O", 0.0157, 0.841, 0.6435], ["Ta", 0.6466, 0.1623, 0.521], ["O", 0.2272, 0.9726, 0.7571], ["O", 0.0239, 0.5622, 0.9373], ["Ta", 0.3083, 0.3369, 0.547], ["Ta", 0.3263, 0.719, 0.6879], ["O", 0.5909, 0.1666, 0.8491], ["O", 0.752, 0.0865, 0.5541], ["O", 0.9013, 0.8981, 0.5614], ["Ta", 0.911, 0.0602, 0.5511], ["O", 0.474, 0.324, 0.6802], ["O", 0.9151, 0.7237, 0.7142], ["O", 0.5295, 0.0676, 0.5476], ["Ta", 0.0836, 0.5946, 0.526], ["O", 0.2797, 0.731, 0.7479], ["O", 0.5896, 0.476, 0.4914], ["O", 0.0629, 0.9036, 0.9248], ["N", 0.6195, 0.1154, 0.4677], ["Ta", 0.8946, 0.259, 0.7185], ["O", 0.8819, 0.6553, 0.6425], ["Ta", 0.2979, 0.5664, 0.7642], ["O", 0.2719, 0.0089, 0.9483], ["Ta", 0.8878, 0.3641, 0.5235], ["O", 0.7291, 0.8059, 0.5128], ["O", 0.1416, 0.3034, 0.8274], ["N", 0.4816, 0.1189, 0.6362], ["O", 0.6903, 0.7467, 0.7154], ["O", 0.7439, 0.3104, 0.7084], ["Ta", 0.0927, 0.3362, 0.7749], ["O", 0.2761, 0.537, 0.9517], ["O", 0.4648, 0.7043, 0.6596], ["Ta", 0.1929, 0.9642, 0.506], ["O", 0.3729, 0.2174, 0.8195], ["Ta", 0.5297, 0.1838, 0.9034], ["O", 0.2903, 0.3669, 0.8888], ["O", 0.2808, 0.8039, 0.8295], ["O", 0.9241, 0.4073, 0.4708], ["O", 0.4516, 0.9153, 0.6169], ["Ta", 0.649, 0.4779, 0.8976], ["N", 0.966, 0.0783, 0.6118], ["O", 0.9567, 0.5039, 0.8666], ["O", 0.4294, 0.4578, 0.5536], ["O", 0.5075, 0.9046, 0.4779], ["O", 0.8986, 0.1178, 0.6974], ["O", 0.2335, 0.7616, 0.9276], ["O", 0.2327, 0.2542, 0.6892], ["O", 0.5892, 0.9508, 0.7016], ["O", 0.926, 0.2608, 0.7715], ["Ta", 0.9687, 0.9918, 0.6594], ["O", 0.3686, 0.1028, 0.6978], ["O", 0.8747, 0.8525, 0.4536], ["N", 0.1062, 0.5896, 0.4693], ["O", 0.6921, 0.9066, 0.9565], ["Ta", 0.5857, 0.3296, 0.7225], ["O", 0.5375, 0.3486, 0.8969], ["O", 0.8224, 0.9172, 0.6733], ["Ta", 0.1348, 0.0415, 0.9268], ["Ta", 0.1107, 0.1571, 0.5943], ["O", 0.1652, 0.1168, 0.8779], ["O", 0.3796, 0.6719, 0.5906], ["Ta", 0.8563, 0.7206, 0.7659], ["O", 0.122, 0.672, 0.8745], ["O", 0.613, 0.004, 0.7836], ["Ta", 0.6267, 0.8674, 0.7535], ["O", 0.4359, 0.5701, 0.7889], ["O", 0.2146, 0.6999, 0.53], ["O", 0.5901, 0.4625, 0.751], ["Ta", 0.792, 0.7641, 0.672], ["Ta", 0.8883, 0.8228, 0.5116], ["O", 0.9107, 0.0327, 0.4954], ["O", 0.7649, 0.2656, 0.4991], ["O", 0.7661, 0.4428, 0.5499]]}, "structure_after_r2scan": {"lattice_angstrom": [[11.771, 0.0, 0.0], [0.0, 11.771, 0.0], [0.0, 0.0, 33.416]], "sites_fractional": [["Al", 0.9695, 0.9695, 0.4475], ["In", 0.2546, 0.2313, 0.4423], ["Al", 0.0077, 0.4945, 0.4396], ["In", 0.2079, 0.7245, 0.4401], ["Al", 0.5303, 0.0122, 0.4405], ["In", 0.7262, 0.2364, 0.4338], ["Al", 0.5146, 0.5782, 0.4582], ["In", 0.751, 0.7494, 0.4194], ["As", 0.1221, 0.3633, 0.3983], ["As", 0.3933, 0.1195, 0.3972], ["As", 0.0999, 0.8729, 0.3955], ["As", 0.3827, 0.6306, 0.4014], ["As", 0.5974, 0.3852, 0.3998], ["As", 0.8936, 0.1264, 0.4004], ["As", 0.6127, 0.8879, 0.3879], ["As", 0.8916, 0.6077, 0.3912], ["Al", 0.001, 0.248, 0.3529], ["In", 0.2473, 0.9951, 0.3546], ["Al", 0.9978, 0.7478, 0.3507], ["In", 0.2546, 0.4988, 0.3547], ["Al", 0.5027, 0.2534, 0.3533], ["In", 0.7617, 0.0116, 0.3508], ["Al", 0.4945, 0.7491, 0.3522], ["In", 0.7399, 0.4867, 0.3521], ["As", 0.1142, 0.125, 0.3082], ["As", 0.3858, 0.375, 0.3082], ["As", 0.1142, 0.625, 0.3082], ["As", 0.3858, 0.875, 0.3082], ["As", 0.6142, 0.125, 0.3082], ["As", 0.8858, 0.375, 0.3082], ["As", 0.6142, 0.625, 0.3082], ["As", 0.8858, 0.875, 0.3082], ["Al", 0.0, 0.0, 0.2642], ["In", 0.25, 0.25, 0.2642], ["Al", 0.0, 0.5, 0.2642], ["In", 0.25, 0.75, 0.2642], ["Al", 0.5, 0.0, 0.2642], ["In", 0.75, 0.25, 0.2642], ["Al", 0.5, 0.5, 0.2642], ["In", 0.75, 0.75, 0.2642], ["As", 0.1142, 0.375, 0.2202], ["As", 0.3858, 0.125, 0.2202], ["As", 0.1142, 0.875, 0.2202], ["As", 0.3858, 0.625, 0.2202], ["As", 0.6142, 0.375, 0.2202], ["As", 0.8858, 0.125, 0.2202], ["As", 0.6142, 0.875, 0.2202], ["As", 0.8858, 0.625, 0.2202], ["Al", 0.0, 0.25, 0.1761], ["In", 0.25, 0.0, 0.1761], ["Al", 0.0, 0.75, 0.1761], ["In", 0.25, 0.5, 0.1761], ["Al", 0.5, 0.25, 0.1761], ["In", 0.75, 0.0, 0.1761], ["Al", 0.5, 0.75, 0.1761], ["In", 0.75, 0.5, 0.1761], ["As", 0.1142, 0.125, 0.1321], ["As", 0.3858, 0.375, 0.1321], ["As", 0.1142, 0.625, 0.1321], ["As", 0.3858, 0.875, 0.1321], ["As", 0.6142, 0.125, 0.1321], ["As", 0.8858, 0.375, 0.1321], ["As", 0.6142, 0.625, 0.1321], ["As", 0.8858, 0.875, 0.1321], ["Al", 0.9991, 0.009, 0.0875], ["In", 0.2479, 0.2516, 0.0848], ["Al", 0.0016, 0.4921, 0.0884], ["In", 0.2482, 0.7533, 0.0899], ["Al", 0.4961, 0.0083, 0.0908], ["In", 0.7468, 0.2529, 0.0856], ["Al", 0.4941, 0.5027, 0.0868], ["In", 0.7544, 0.7437, 0.0903], ["As", 0.1054, 0.3732, 0.0382], ["As", 0.3947, 0.1257, 0.0413], ["As", 0.1212, 0.8884, 0.0457], ["As", 0.3802, 0.6326, 0.0425], ["As", 0.6057, 0.3766, 0.04], ["As", 0.8838, 0.1299, 0.0387], ["As", 0.6142, 0.8812, 0.0543], ["As", 0.8812, 0.6088, 0.0471], ["Al", 0.9933, 0.2477, 0.9883], ["In", 0.3082, 0.9512, 0.0032], ["Al", 0.9814, 0.7625, 0.0134], ["In", 0.1962, 0.5547, 0.0045], ["Al", 0.4908, 0.2584, 0.9925], ["In", 0.7609, 0.9683, 0.0061], ["Al", 0.5244, 0.7539, 0.0072], ["In", 0.717, 0.5284, 0.9988], ["O", 0.2184, 0.4931, 0.5422], ["O", 0.5199, 0.5322, 0.9303], ["O", 0.2678, 0.3707, 0.6256], ["Ta", 0.0278, 0.6775, 0.6345], ["Ta", 0.129, 0.3752, 0.6571], ["O", 0.7644, 0.3681, 0.893], ["Ta", 0.5369, 0.8671, 0.921], ["O", 0.7807, 0.8729, 0.7679], ["O", 0.272, 0.8649, 0.4735], ["O", 0.9331, 0.231, 0.5462], ["Ta", 0.1965, 0.0888, 0.7157], ["O", 0.3039, 0.564, 0.7036], ["Ta", 0.5625, 0.7856, 0.5021], ["N", 0.624, 0.5305, 0.8433], ["N", 0.4443, 0.659, 0.5015], ["O", 0.391, 0.0042, 0.803], ["Ta", 0.2569, 0.2312, 0.858], ["N", 0.9267, 0.6958, 0.8071], ["O", 0.5685, 0.1842, 0.9561], ["O", 0.4551, 0.8492, 0.9724], ["O", 0.4223, 0.803, 0.8884], ["O", 0.1794, 0.0898, 0.471], ["O", 0.8646, 0.8247, 0.989], ["O", 0.0459, 0.2856, 0.6241], ["N", 0.6509, 0.6905, 0.9864], ["N", 0.5326, 0.2134, 0.7538], ["O", 0.3732, 0.1634, 0.8967], ["O", 0.2972, 0.9885, 0.5473], ["O", 0.0815, 0.0525, 0.547], ["O", 0.1623, 0.2653, 0.5569], ["N", 0.7651, 0.5541, 0.9336], ["O", 0.0584, 0.1385, 0.961], ["O", 0.6733, 0.7669, 0.632], ["O", 0.0486, 0.8865, 0.49], ["O", 0.0046, 0.4673, 0.7853], ["O", 0.5887, 0.5849, 0.5847], ["Ta", 0.3381, 0.6173, 0.5424], ["O", 0.636, 0.7335, 0.7894], ["Ta", 0.537, 0.724, 0.6071], ["O", 0.0501, 0.6686, 0.5819], ["O", 0.0868, 0.6992, 0.9832], ["O", 0.2181, 0.4154, 0.7579], ["O", 0.466, 0.8319, 0.7598], ["O", 0.0176, 0.3553, 0.7045], ["O", 0.6475, 0.7618, 0.902], ["O", 0.1759, 0.6026, 0.8006], ["O", 0.3982, 0.3451, 0.9662], ["Ta", 0.5037, 0.1252, 0.8005], ["O", 0.3499, 0.5729, 0.8771], ["Ta", 0.3779, 0.4524, 0.924], ["O", 0.6206, 0.6847, 0.4576], ["O", 0.548, 0.808, 0.5581], ["O", 0.5791, 0.3013, 0.5478], ["Ta", 0.3229, 0.875, 0.7796], ["Ta", 0.5954, 0.4592, 0.5444], ["O", 0.9336, 0.6818, 0.5146], ["Ta", 0.8926, 0.4552, 0.917], ["O", 0.122, 0.1857, 0.7509], ["O", 0.9002, 0.74, 0.9171], ["O", 0.5456, 0.0104, 0.9001], ["Ta", 0.3569, 0.2353, 0.6478], ["Ta", 0.4543, 0.9826, 0.6695], ["O", 0.3801, 0.2332, 0.582], ["Ta", 0.4065, 0.054, 0.5828], ["O", 0.3379, 0.8843, 0.6893], ["Ta", 0.023, 0.5848, 0.8254], ["Ta", 0.2892, 0.7142, 0.8755], ["O", 0.928, 0.342, 0.9558], ["N", 0.0942, 0.0264, 0.6806], ["O", 0.1821, 0.7263, 0.6547], ["Ta", 0.7546, 0.7479, 0.9458], ["O", 0.9982, 0.4635, 0.5407], ["Ta", 0.5987, 0.5753, 0.7907], ["Ta", 0.0572, 0.7114, 0.9246], ["O", 0.3228, 0.3005, 0.4966], ["O", 0.2424, 0.1076, 0.6155], ["O", 0.7469, 0.5623, 0.7668], ["O", 0.0801, 0.5255, 0.6513], ["O", 0.9721, 0.8333, 0.647], ["Ta", 0.6365, 0.167, 0.5197], ["O", 0.2157, 0.9683, 0.7532], ["O", 0.0158, 0.555, 0.9338], ["Ta", 0.2999, 0.3434, 0.548], ["Ta", 0.3122, 0.72, 0.6845], ["O", 0.584, 0.1709, 0.8462], ["O", 0.7414, 0.0859, 0.5517], ["O", 0.8957, 0.9002, 0.5579], ["Ta", 0.9001, 0.063, 0.5485], ["O", 0.4642, 0.3246, 0.6763], ["O", 0.8979, 0.7179, 0.7173], ["O", 0.517, 0.0747, 0.5452], ["Ta", 0.0777, 0.5981, 0.5241], ["O", 0.2727, 0.7344, 0.7437], ["O", 0.5805, 0.4774, 0.4905], ["O", 0.0558, 0.895, 0.9231], ["N", 0.6119, 0.1201, 0.4662], ["Ta", 0.8843, 0.2703, 0.7165], ["O", 0.8715, 0.6432, 0.643], ["Ta", 0.285, 0.5689, 0.7618], ["O", 0.2643, 0.0045, 0.9471], ["Ta", 0.8803, 0.3677, 0.5216], ["O", 0.7248, 0.8108, 0.5082], ["O", 0.1327, 0.2945, 0.8259], ["N", 0.4721, 0.1176, 0.6346], ["O", 0.6841, 0.7527, 0.7122], ["O", 0.7317, 0.3199, 0.7072], ["Ta", 0.0862, 0.3331, 0.7747], ["O", 0.2687, 0.5305, 0.9503], ["O", 0.4557, 0.7055, 0.6587], ["Ta", 0.1906, 0.9649, 0.5033], ["O", 0.3621, 0.2177, 0.8176], ["Ta", 0.5252, 0.1783, 0.9011], ["O", 0.2789, 0.3604, 0.888], ["O", 0.2733, 0.8033, 0.8258], ["O", 0.9169, 0.408, 0.4686], ["O", 0.4474, 0.9139, 0.6157], ["Ta", 0.64, 0.4718, 0.8951], ["N", 0.9556, 0.0749, 0.6085], ["O", 0.9485, 0.4907, 0.8642], ["O", 0.4225, 0.464, 0.5539], ["O", 0.5021, 0.9081, 0.4769], ["O", 0.8912, 0.1328, 0.6922], ["O", 0.2258, 0.7513, 0.9244], ["O", 0.2197, 0.2519, 0.6841], ["O", 0.5787, 0.9585, 0.7022], ["O", 0.92, 0.2621, 0.7689], ["Ta", 0.9484, 0.9996, 0.6586], ["O", 0.3539, 0.1026, 0.6939], ["O", 0.8695, 0.8552, 0.4493], ["N", 0.1038, 0.5881, 0.4677], ["O", 0.6867, 0.9042, 0.9526], ["Ta", 0.5726, 0.3281, 0.7197], ["O", 0.527, 0.345, 0.8948], ["O", 0.8039, 0.9303, 0.6757], ["Ta", 0.126, 0.0341, 0.9261], ["Ta", 0.104, 0.1517, 0.5918], ["O", 0.159, 0.1088, 0.8771], ["O", 0.3746, 0.6855, 0.5892], ["Ta", 0.8174, 0.7121, 0.766], ["O", 0.1097, 0.6695, 0.8702], ["O", 0.6042, 0.0062, 0.7838], ["Ta", 0.6246, 0.875, 0.7518], ["O", 0.4238, 0.5844, 0.7869], ["O", 0.2073, 0.7036, 0.5285], ["O", 0.5581, 0.4566, 0.7493], ["Ta", 0.7985, 0.7706, 0.6717], ["Ta", 0.8839, 0.8279, 0.5077], ["O", 0.9007, 0.0312, 0.4927], ["O", 0.7568, 0.269, 0.4978], ["O", 0.7595, 0.4488, 0.547]]}, "definitions": "The barrier for holes is the channel's valence edge less the insulator's, and that for electrons is the insulator's conduction edge less the channel's. By our own rule, the glass's valence edge passes over one filled level for every 20 anions, which in oxides usually puts it 0.2 to 0.7 eV under the highest, and with nitrogen can put it further. Its conduction edge passes over up to as many empty levels that are spread over fewer than ten atoms.", "run_times": ["r²SCAN and HSE06 on the channel's crystal in our DFT code (8 atoms): 322 s on 16 vCPUs (Intel Xeon).", "melt, quench and vibrations of the glass with PET-MAD, 6 runs (98 atoms): 808 to 2,066 s each on 4 vCPUs (AMD EPYC, Intel Xeon).", "r²SCAN relaxation of the glass in our DFT code, 6 runs (98 atoms): 106 to 384 s each on 16 vCPUs (AMD EPYC).", "levels of the glass in our DFT code, once with HSE06 and twice with dielectric-dependent PBE0, 6 runs (98 atoms): 179 to 394 s each on 16 vCPUs (AMD EPYC).", "melt and quench of the insulator on the channel with PET-MAD, 10 runs (238 atoms): 476 to 2,633 s each on 16 vCPUs (AMD EPYC, Intel Xeon).", "r²SCAN relaxation of the stack in our DFT code, 10 runs (238 atoms): 309 to 693 s each on 16 vCPUs (AMD EPYC, Intel Xeon)."]}